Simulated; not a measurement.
{"material": "amorphous Co₄₄Fe₃₆P₂₀", "nominal_atomic_percent": {"Co": 44.0, "Fe": 36.0, "P": 20.0}, "how_its_cells_were_made": "The learned potential PET-OMat-S 1.0 cooled 4 melts of about 100 atoms (starting temperature 1600 to 1700 K) at 17 to 19 K/ps, with its pressure corrected to DFT's, to 45% of their starting temperature, and then to 300 K in a few ps. VASP, in r²SCAN at one k-point, with collinear spin from a ferromagnetic start, then relaxed each glass's atoms and volume at 0 K. So fast a quench leaves more disorder than a real glass has, and the composition may really crystallise or unmix.", "cell": "Number 1 of 4. One cell's values scatter about the glass's.", "atoms_in_the_cell": {"Co": 44, "Fe": 36, "P": 20}, "structure": {"method": "A learned potential's quench, relaxed in r²SCAN by VASP.", "cubic_cell_side_angstrom": 10.424, "positions_angstrom": {"Co": [[10.41, 5.53, 7.87], [3.27, 7.1, 2.07], [7.71, 5.43, 6.8], [2.48, 4.16, 5.24], [7.37, 6.77, 3.11], [3.53, 5.05, 0.7], [2.8, 1.79, 5.56], [4.51, 10.18, 5.76], [4.33, 9.4, 1.81], [7.91, 9.48, 8.59], [5.2, 5.21, 2.54], [6.92, 3.02, 2.5], [2.73, 2.98, 7.59], [7.83, 3.48, 10.36], [0.49, 6.52, 3.17], [3.8, 0.74, 3.59], [8.24, 8.65, 4.74], [0.62, 2.95, 8.79], [10.05, 7.88, 9.05], [6.37, 6.53, 0.52], [2.06, 4.87, 9.21], [4.68, 3.87, 6.26], [8.71, 4.7, 3.15], [0.33, 0.82, 1.23], [9.38, 10.34, 3.04], [6.29, 4.78, 8.68], [9.24, 1.76, 6.86], [2.92, 6.09, 7.08], [1.08, 1.13, 7.26], [0.17, 3.9, 4.24], [9.95, 9.66, 6.91], [8.33, 5.91, 9.2], [6.04, 1.51, 4.45], [6.97, 2.91, 6.53], [7.14, 0.32, 6.26], [3.12, 8.92, 3.84], [8.44, 2.17, 4.4], [5.2, 2.51, 8.44], [6.18, 8.54, 6.44], [5.48, 3.79, 0.49], [6.38, 7.3, 8.5], [1.83, 1.08, 9.59], [1.55, 9.37, 8.25], [0.71, 7.58, 6.68]], "Fe": [[1.86, 2.43, 3.26], [2.45, 4.82, 2.83], [7.62, 1.51, 8.52], [2.43, 6.82, 4.61], [5.73, 10.3, 8.16], [3.35, 2.77, 9.91], [1.27, 8.64, 2.04], [8.05, 0.82, 0.7], [2.08, 9.75, 5.9], [5.31, 6.17, 6.75], [0.63, 3.44, 6.53], [9.25, 6.51, 1.17], [9.54, 2.54, 2.31], [8.78, 3.74, 8.17], [10.15, 4.74, 10.16], [4.35, 0.39, 10.04], [2.97, 8.61, 10.39], [5.58, 8.75, 10.28], [6.65, 4.47, 4.51], [5.07, 7.13, 4.3], [4.38, 3.04, 3.87], [9.26, 6.26, 5.03], [0.41, 8.67, 4.57], [2.75, 0.75, 1.37], [5.88, 9.51, 3.9], [1.41, 3.11, 0.88], [7.24, 9.09, 1.78], [4.18, 6.59, 9.47], [5.32, 1.25, 1.84], [3.97, 8.6, 8.07], [9.86, 0.38, 9.06], [3.35, 0.66, 7.81], [1.49, 6.4, 0.61], [9.41, 9.12, 0.8], [0.45, 1.28, 4.9], [8.63, 7.66, 7.11]], "P": [[7.38, 0.8, 2.88], [5.48, 7.6, 2.2], [8.84, 3.86, 5.73], [3.7, 3.01, 1.76], [7.95, 7.89, 10.08], [4.21, 5.21, 4.55], [1.84, 7.13, 8.7], [1.5, 0.11, 3.34], [0.93, 5.63, 5.69], [5.07, 1.71, 6.44], [9.26, 8.04, 2.88], [9.0, 0.17, 5.19], [0.26, 4.71, 2.02], [4.12, 4.57, 8.34], [3.85, 8.04, 5.9], [9.65, 2.31, 10.33], [7.05, 6.89, 5.29], [7.28, 4.9, 1.52], [0.94, 9.54, 10.35], [6.19, 1.85, 10.24]]}}, "density": {"method": "The volume that VASP's r²SCAN gave after the learned potential's quench.", "known_error": "Against 31 measured amorphous metals it was 3% high on average, and its root-mean-square error in a change was 9%.", "g_per_cm3": 7.66}}